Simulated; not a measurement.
{"formula": "PuCl3", "space_group": "P6_3/m", "property": "refractive index and optical absorption", "method": {"name": "r²SCAN by independent particles, moved to HSE06's gap, without excitons, local fields, phonons or spin–orbit coupling", "program": "dft", "known_error": "We have no test on magnets, and in our tests on 54 other crystals with direct gaps over 1.2 eV, it missed the refractive index measured below the gap by 3% on average."}, "notes": ["Spin–orbit coupling, which is left out, splits a partly filled f shell, and may change the gap and this spectrum markedly.", "The onsets share the error of HSE06's gap. We have no test on such magnets, and in our tests on four magnetic dioxides of actinides HSE06 missed the measured gap by 0.3 eV on average.", "The remaining notes are on the crystal's structure and ground state.", "A partly filled 5f shell has several states in r²SCAN, and a calculation can end in one that is up to 0.1 eV per atom above the lowest, with another gap and another ranking of the magnetic orders.", "r²SCAN puts the filled 5f levels of plutonium too high and the empty ones too low, so the real gap may be much wider than r²SCAN's, as it was by 1.5 to 2 eV in our tests of three dioxides.", "With spin–orbit coupling a gap in r²SCAN is usually too narrow, so it needn't be nearer the real one than the gap without.", "r²SCAN can choose the wrong magnetic order, or give one to a crystal that really has none."], "caution": "Some of these results are doubtful; see the notes after them.", "structure": {"cell": {"a": 7.412, "c": 4.284}, "sites": [["Pu", "2c", "1/3", "2/3", 0.25], ["Cl", "6h", 0.3895, 0.0853, 0.25]], "relaxed_in": "r²SCAN", "starting_structure": "a measured one from the Crystallography Open Database"}, "values": {"refractive_index_at_long_wavelengths": 1.89, "electronic_permittivity": 3.56, "refractive_index_at_589_nm": 1.92, "refractive_index_at_589_nm_by_polarisation": {"across c": 1.9, "along c": 1.97}, "birefringence_at_long_wavelengths": 0.061, "birefringence_at_589_nm": 0.075, "abbe_number": 29, "onset_of_direct_absorption_at_1_per_μm_eV": 3.26, "onset_above_band_gap_eV": 0.06, "onset_of_direct_absorption_at_10_per_μm_eV": 6.2, "direct_absorption_at_589_nm_per_μm": 0, "efficiency_of_an_ideal_solar_cell_0.5_μm_thick_by_direct_absorption_percent": 2.2}, "ground_state": {"method": "r²SCAN", "program": "dft", "energy_above_hull_meV_per_atom": 0, "magnetic_order": "ferromagnetic", "kind_of_order_is_decided_in_this_method": false}, "notes_on_the_results": {"notes": ["Every transition is moved up by 2.45 eV, which makes the least direct gap 3.26 eV, as in HSE06. The band gap in HSE06 is 3.20 eV, and without phonons nothing is absorbed between the two.", "The transition across r²SCAN's least direct gap, at M, is forbidden or nearly so: its Kane energy 2|p|²/m is under 0.01 eV. No transition at that point up to 3.0 eV higher has a mean Kane energy of 1 eV.", "The polarisations' onsets lie close together: their spread, from where one reaches 1 per μm to where all do, is 0.01 eV.", "Up to 10 eV, the mean ε₂, smoothed, has peaks of 0.70 at 3.4 eV, 0.26 at 4.1 eV and 0.65 at 5.5 eV.", "Sunlight (AM1.5G) offers 1.1 mA/cm² above the band gap of 3.20 eV, of which a film 500 nm thick on a mirror, with no reflection at its front, absorbs 0.8 by direct transitions. With only the radiative loss of a perfect absorber with that gap, a film's efficiency would be 2.2%. That is as uncertain as the absorption near the edge.", "The shift exceeds the gap that it corrects, so the strength of the absorption near the edge is uncertain. Where that absorption is strong, the index is uncertain too, even at long wavelengths. In a magnet one shift for all transitions is crude, and those within an ion's own shell, which colour many such crystals, are missing. Its magnetic order, with its orbitals, has less symmetry than the given structure, and so adds to any difference between polarisations. Domains, or warmth, would average that part out. With Pu, spin–orbit coupling could lower the edge by anything from almost nothing to about 1.2 eV, depending on which states form it. If p, d or f levels of Pu form a band edge, spin–orbit coupling mixes them, which can brighten a weak or forbidden transition, though not one that parity forbids. r²SCAN misplaces the f levels of Pu, so the transitions from or to them are unreliable.", "The order of its spins splits polarisations that the given structure makes alike, so the spread of the onsets is unsure, and the birefringence may owe something to that order.", "The remaining notes are on the crystal's structure and ground state.", "The ground state's moments on plutonium are the spins alone, without the orbital moments that spin–orbit coupling brings. The real moments on plutonium, and their order, may be quite different, or they may vanish.", "A distortion to a lower symmetry strains the crystal by up to 0.7% and shifts atoms by up to 0.04 Å, which is averaged out in the structure that is given."]}, "run_times": {"this_property": ["HSE06 single point with band energies, 2 runs (8 atoms, 45 k-points, bands at 10 k-points, spin-polarised): 2.5 to 3.0 min each on 16 vCPUs (AMD EPYC).", "PBEsol+U single point, 2 runs (8 atoms, 12 k-points, spin-polarised): 8 to 14 s each on 4 vCPUs (AMD EPYC).", "PBEsol+U search for the lowest filling of the orbitals (8 atoms, 12 k-points, spin-polarised, light settings): 36 s on 4 vCPUs (AMD EPYC).", "r²SCAN single point with independent-particle optics, 2 runs (8 atoms, 180 k-points, spin-polarised): 44 s (1 k-point for the optics, 37 empty bands) and 2.5 min (62 empty bands) on 16 vCPUs.", "Together these used 2.4 vCPU-hours."]}}